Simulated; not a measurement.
{"formula": "Ba2MgIn4Al3", "space_group": "P-4m2", "property": "plasma frequency and Fermi velocity", "method": {"name": "r²SCAN", "program": "The DFT code and BoltzTraP2 26.3.1", "known_error": "In our tests on 28 metals, its plasma frequencies missed the measured ones by 13% in the median and were mostly too high, most of all in the magnets Fe and FeSn, at 1.7 and 2.6 times the measured."}, "notes": ["BoltzTraP2 interpolated the bands from 1260 irreducible k-points. The sums over the Fermi surface are at 300 K, without spin–orbit coupling. The plasma frequency is Drude's, unscreened. All electrons are taken to have one mean free path λ, which isn't calculated. Correlations that make electrons heavier are left out."], "structure": {"cell": {"a": 4.78, "c": 11.893}, "sites": [["Ba", "2g", 0, 0.5, 0.2555], ["Mg", "1a", 0, 0, 0], ["In", "1c", 0.5, 0.5, 0.5], ["In", "1d", 0, 0, 0.5], ["In", "2g", 0, 0.5, 0.8636], ["Al", "1b", 0.5, 0.5, 0], ["Al", "2g", 0, 0.5, 0.6324]], "relaxed_in": "r²SCAN", "starting_structure": "a calculated one from the Alexandria database"}, "values": {"plasma_frequency_eV": 3.49, "rms_fermi_velocity_1e5_m_per_s": 7.44, "resistivity_times_mean_free_path_1e-16_ohm_m2": 32.0, "lowest_plasma_frequency_eV": 1.79, "highest_plasma_frequency_eV": 4.08, "resistivity_times_mean_free_path_along_best_axis_1e-16_ohm_m2": 24.2, "resistivity_times_mean_free_path_along_worst_axis_1e-16_ohm_m2": 91.0}, "ground_state": {"method": "r²SCAN", "program": "dft", "energy_above_hull_meV_per_atom": 17, "magnetic_order": "none"}, "notes_on_the_results": {"notes": ["The plasma frequency is 4.08 eV in the ab plane and 1.79 along c, with a root mean square of 3.49. On their own k-mesh, these sums have 0.23 states per eV and atom at the Fermi level.", "The resistivity times λ is 24.2 × 10⁻¹⁶ Ω m² in the ab plane and 91.0 along c, with a harmonic mean of 32.0."]}, "run_times": {"this_property": ["r²SCAN single point with band energies (10 atoms, 192 k-points, bands at 40 k-points): 19 s on 4 vCPUs (AMD EPYC).", "r²SCAN single point with band energies, 8 runs (10 atoms, 192 k-points): from 12 s (bands at 90 k-points) to 55 s (bands at 1,260 k-points) on 16 vCPUs (AMD EPYC), summing to 3.4 min.", "BoltzTraP2, band interpolation and Boltzmann transport, 5 runs (10 atoms): from 3 s (6 bands, 40 irreducible k-points) to 13 s (6 bands, 1,260 irreducible k-points) on 4 vCPUs (AMD EPYC), summing to 30 s.", "Together these used 57 vCPU-minutes."]}}